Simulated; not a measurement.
{"formula": "Ag5BiSe6", "space_group": "C2/m", "property": "electric field gradients and quadrupole couplings", "method": {"name": "r²SCAN", "program": "dft", "known_error": "In our tests on 74 crystals, 83 quadrupole couplings of various elements lay typically 10% from the measured ones, and within 25% four times in five, though small ones can be far off."}, "notes": ["The gradients are for atoms at rest. Vzz is the tensor's principal value of largest size. A coupling is the size of eQVzz/h, for the isotope's tabulated quadrupole moment Q (Stone, IAEA, INDC(NDS)-0833, 2021, and for Bi arXiv:2503.19488). A site's number counts its element's sites in the structure's order. The gradients are calculated with harder PAW data than usual, which can change the gradients at elements other than Bi by about a tenth.", "Spin–orbit coupling is left out, which can move the gradients at and beside Bi. In our tests it moved some heavy elements' by next to nothing, and Bi's in Bi₂Se₃ by over half."], "structure": {"cell": {"a": 7.2, "b": 11.656, "c": 7.088, "beta": 113.4}, "sites": [["Ag", "2a", 0, 0, 0], ["Ag", "4g", 0, 0.3346, 0], ["Ag", "4h", 0, 0.1634, 0.5], ["Bi", "2d", 0, 0.5, 0.5], ["Se", "4i", 0.2829, 0, 0.768], ["Se", "8j", 0.1937, 0.1666, 0.2549]], "relaxed_in": "r²SCAN", "starting_structure": "a calculated one from the Alexandria database"}, "values": {"sites": {"Ag1": {"Vzz_1e21_V_per_m2": 3.02, "asymmetry": 0.52}, "Ag2": {"Vzz_1e21_V_per_m2": 7.04, "asymmetry": 0.22}, "Ag3": {"Vzz_1e21_V_per_m2": -7.84, "asymmetry": 0.15}, "Bi": {"Vzz_1e21_V_per_m2": -10.4, "asymmetry": 0.19, "Vzz_axis": "towards a neighbouring Se", "isotope": "209Bi", "quadrupole_coupling_size_MHz": 106, "highest_NQR_line_MHz": 17.7}, "Se1": {"Vzz_1e21_V_per_m2": -10.5, "asymmetry": 0.44}, "Se2": {"Vzz_1e21_V_per_m2": -9.07, "asymmetry": 0.19}}}, "ground_state": {"method": "r²SCAN", "program": "dft", "energy_above_hull_meV_per_atom": 45, "magnetic_order": "none"}, "notes_on_the_results": {"notes": ["By Löwdin's projections, Bi's p orbital along the axis of Vzz holds 0.79 electrons, and the two across it 0.77 each on average. These counts move charge from anions to cations, so they compare only between sites with like neighbours, and to about 0.03 electron. In our tests an imbalance of under 0.2 electron followed the gradient poorly.", "At Ag1, Ag2, Ag3, Se1 and Se2, a coarser mesh of k-points may change the gradient by up to a quarter, or by 0.04 × 10²¹ V/m² where it is small."]}, "run_times": {"this_property": ["r²SCAN single point with electric field gradients, 2 runs (12 atoms, 800 eV cutoff): 18 s (360 k-points) and 46 s (800 k-points) on 16 vCPUs (AMD EPYC).", "r²SCAN single point (12 atoms, 360 k-points): 47 s on 16 vCPUs (Intel Xeon).", "Together these used 30 vCPU-minutes."]}}